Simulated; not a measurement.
{"formula": "K2URuO6", "space_group": "Fm-3m", "property": "Bader charges", "method": {"name": "r²SCAN, with Bader's analysis of the density", "program": "our DFT code", "known_error": "In our tests on over 100 crystals, our DFT code's and VASP's mean charges of an element differed by 0.01 e in the median, and by about 0.3 e at most, in perchlorates, where our DFT code's match a calculation with all the electrons."}, "notes": ["A Bader charge is not an oxidation state: in a salt it's usually smaller, and in an alloy it also counts how the atoms share the space.", "Our own script averages the atoms' charges, and gives any maximum of the density on a bond between two like atoms of a non-metal or metalloid to those atoms.", "Electrons between the atoms, as in an electride, count as an atom's unless the density has a maximum there.", "The values leave out spin–orbit coupling.", "The remaining notes are on the crystal's structure and ground state.", "Without a U, r²SCAN can turn an insulating oxide or halide with moments into a metal.", "The magnetic orders were compared without spin–orbit coupling, which is strong on Ru, and can change which is lowest.", "r²SCAN can give a metal moments that are too large, or that the real one lacks, and can choose the wrong order."], "caution": "The crystal's structure or ground state is in some doubt; see the notes after the results.", "structure": {"cell": {"a": 8.151}, "sites": [["K", "8c", 0.25, 0.25, 0.25], ["U", "4a", 0, 0, 0], ["Ru", "4b", 0.5, 0.5, 0.5], ["O", "24e", 0.2562, 0, 0]], "relaxed_in": "r²SCAN", "starting_structure": "a calculated one from the Alexandria database"}, "values": {"mean_charges_e": {"K": 0.84, "U": 2.91, "Ru": 1.95, "O": -1.09}, "mean_basin_volumes_Å3": {"K": 16.3, "U": 14.1, "Ru": 10.6, "O": 13.0}}, "ground_state": {"method": "r²SCAN", "program": "our DFT code", "energy_above_hull_meV_per_atom": 21, "magnetic_order": "antiferromagnetic"}, "notes_on_the_results": {"notes": ["The remaining notes are on the crystal's structure and ground state.", "The Ru ions lie on a symmetry axis and, by a rough count from the net moment, may have their d level partly filled. Uniform strains that split it led to no clearly lower state, but no run started from a Jahn–Teller distortion that alternates from ion to ion. So r²SCAN could have missed a gap that needs such a distortion, or an order of the orbitals or charges.", "In its magnetic order, a distortion shifts atoms by up to 0.05 Å, which is averaged out in the structure that is given."]}, "run_times": {"this_property": ["Our DFT code, r²SCAN single point with Bader charges (20 atoms, 360 k-points, spin-polarised): 84 s on 16 vCPUs (Intel Xeon)."]}}